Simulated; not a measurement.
{"formula": "LiTlSnS2", "space_group": "C2/m", "property": "band gap", "method": {"name": "HSE06, without phonons or spin–orbit coupling, but for the values that name the coupling", "program": "dft", "known_error": "In our tests on 27 semiconductors to which it gave under 1 eV, HSE06 missed the measured gap by 0.2 eV on average."}, "notes": ["HSE06's band edges were sought on its k-mesh, at points where the ground state's bands lie at or near their edges, and where its own levels pointed to a narrower gap. So a place that symmetry doesn't fix is usually taken from those bands, and is only rough.", "The change that spin–orbit coupling makes to the gap is from HSE06 made self-consistent with it.", "In our tests on 16 gaps under 4 eV, HSE06 with the coupling was 0.2 eV narrower than measured on average, and it can be 1 eV narrower in an ionic crystal.", "Coordinates of k are in the reciprocal axes of the conventional cell."], "structure": {"cell": {"a": 14.47, "b": 3.909, "c": 8.91, "beta": 103.89}, "sites": [["Li", "4i", 0.2023, 0, 0.4094], ["Tl", "4i", 0.1375, 0, 0.7508], ["Sn", "4i", 0.4403, 0, 0.8145], ["S", "4i", 0.1649, 0, 0.1305], ["S", "4i", 0.3707, 0, 0.5232]], "relaxed_in": "r²SCAN+rVV10", "starting_structure": "a calculated one from the Alexandria database"}, "values": {"band_gap_eV": 0.92, "gap_type": "indirect, but nearly direct", "valence_top_at": "zone-boundary point k = (0, 0, 0.5)", "conduction_bottom_at": "near k = (0.1, 0, −0.47)", "least_direct_gap_eV": 0.93, "least_direct_gap_at": "zone-boundary point k = (0, 0, 0.5)", "band_gap_with_spin_orbit_eV": 0.78, "gap_type_with_spin_orbit": "indirect", "least_direct_gap_with_spin_orbit_eV": 0.84}, "ground_state": {"method": "r²SCAN+rVV10", "program": "dft", "energy_above_hull_meV_per_atom": 59, "band_gap_eV": 0.71, "band_gap_with_spin_orbit_eV": 0.55, "magnetic_order": "none"}, "notes_on_the_results": {"notes": ["At their nearest, the two edges' k-points lie 0.06 Å⁻¹ apart."]}, "run_times": {"this_property": ["HSE06 single point with band energies, 2 runs (10 atoms): 12 s (25 k-points, bands at 3 k-points) and 21 s (60 k-points, bands at 5 k-points) on 16 vCPUs (Intel Xeon).", "HSE06+SOC single point with band energies (10 atoms, 25 k-points, bands at 3 k-points): 88 s on 16 vCPUs (Intel Xeon).", "Together these used 32 vCPU-minutes."]}}